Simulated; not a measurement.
{"formula": "Mg3Ga2S6", "space_group": "R3", "property": "refractive index and optical absorption", "method": {"name": "r²SCAN by independent particles, moved to HSE06's gap, without excitons, local fields, phonons or spin–orbit coupling", "program": "dft", "known_error": "In our tests on 54 crystals with direct gaps over 1.2 eV, it missed the refractive index measured below the gap by 3% on average, while Abbe numbers were about a quarter too high, and absorption near the edge was often only half the measured."}, "notes": ["The onsets share the error of HSE06's gap. In our tests on 150 semiconductors to which it gave 1 to 4 eV, HSE06 missed the measured gap by 0.3 eV on average, and was up to about 1 eV too narrow in ionic ones.", "The remaining notes are on the crystal's structure and ground state.", "The gap in r²SCAN is typically 20 to 30% too narrow, by our tests."], "values": {"refractive_index_at_long_wavelengths": 2.1, "electronic_permittivity": 4.42, "refractive_index_at_589_nm": 2.18, "refractive_index_at_589_nm_by_polarisation": {"across c": 2.18, "along c": 2.17}, "birefringence_at_long_wavelengths": 0.01, "birefringence_at_589_nm": 0.016, "abbe_number": 19, "onset_of_direct_absorption_at_1_per_μm_eV": 3.7, "onset_above_band_gap_eV": 0.49, "onset_of_direct_absorption_at_10_per_μm_eV": 4.38, "direct_absorption_at_589_nm_per_μm": 0, "efficiency_of_an_ideal_solar_cell_0.5_μm_thick_by_direct_absorption_percent": 1.5}, "structure": {"cell": {"a": 6.847, "c": 18.776}, "sites": [["Mg", "9b", 0.0048, 0.3163, 0], ["Ga", "3a", 0, 0, 0.1697], ["Ga", "3a", 0, 0, 0.5062], ["S", "3a", 0, 0, 0.2916], ["S", "3a", 0, 0, 0.6289], ["S", "3a", 0, 0, 0.9505], ["S", "9b", 0.0366, 0.3352, 0.1314]], "relaxed_in": "r²SCAN", "starting_structure": "a calculated one, made by putting other elements into a structure from the Materials Project or the Crystallography Open Database and relaxing it with the learned potential PET-OMat"}, "ground_state": {"method": "r²SCAN", "program": "dft", "energy_above_hull_meV_per_atom": 54, "magnetic_order": "none"}, "notes_on_the_results": {"notes": ["Every transition is moved up by 0.64 eV, which makes the least direct gap 3.22 eV, as in HSE06. That is also its band gap.", "The transition across r²SCAN's least direct gap, at Γ, is weak: its Kane energy 2|p|²/m is 0.72 eV, as a mean over polarisations (0.00 across c and 2.2 along c). The first transition at that point whose mean Kane energy is 1 eV or more lies 0.53 eV higher.", "Direct absorption that is under 1 per μm, but can still matter in a thick piece, begins at the least direct gap of 3.22 eV.", "Some polarisation reaches 1 per μm at 3.25 eV, and at 3.73 eV all of them do, a spread of 0.48 eV. By axis, it is first reached at 3.73 eV across c and 3.25 eV along c. In between, the strongest absorption falls back to 1.7 per μm, at 3.73 eV.", "Up to 10 eV, the mean ε₂, smoothed, has a peak of 8.5 at 7.2 eV."]}, "run_times": {"this_property": ["HSE06 single point with band energies (11 atoms, 50 k-points, bands at 3 k-points): 34 s on 16 vCPUs (AMD EPYC).", "r²SCAN single point with independent-particle optics, 2 runs (11 atoms, 4×4×4 k-mesh): 15 s (1 k-point for the optics, 22 empty bands) and 8.7 min (48 empty bands) on 4 vCPUs (AMD EPYC).", "Together these used 45 vCPU-minutes."]}}